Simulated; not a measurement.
{"formula": "Pb2HoAl3O8", "space_group": "Pn-3m", "property": "refractive index and optical absorption", "method": {"name": "r²SCAN by independent particles, moved to HSE06's gap, without excitons, local fields, phonons or spin–orbit coupling", "program": "our DFT code", "known_error": "We have no test with 4f electrons held in the core, and in our tests on 54 other crystals with direct gaps over 1.2 eV, it missed the refractive index measured below the gap by 3% on average."}, "notes": ["If p, d or f levels of Pb form a band edge, spin–orbit coupling mixes them, which can brighten a weak or forbidden transition, though not one that parity forbids. The 4f electrons of Ho are held in the core, so every transition from or to them is missing, and the real crystal can absorb light below these onsets.", "The onsets share the error of HSE06's gap. In our tests on 56 compounds of Tl, Pb or Bi, HSE06 without spin–orbit coupling missed the measured gap by 0.5 eV on average, and was usually too wide.", "Coordinates of k are in the reciprocal axes of the conventional cell.", "The remaining notes are on the crystal's structure and ground state.", "Ho is calculated as trivalent, with its 4f electrons held in the core, so their moment and levels are left out. Its PAW file is pslibrary's, regenerated with an added f projector that was set by agreement with VASP.", "The gap in r²SCAN is usually too narrow, but the 4f levels that are left out, above all Pr's and Tb's, can really lie inside a wide gap, and make the real one narrower still.", "With spin–orbit coupling a gap in r²SCAN is usually too narrow, so it needn't be nearer the real one than the gap without.", "The ground state's values with spin–orbit coupling are our DFT code's without it, plus the changes that VASP finds in r²SCAN, since our DFT code can't add it with our PAW files that hold 4f electrons in the core."], "caution": "Some of these results are doubtful; see the notes after them.", "values": {"refractive_index_at_long_wavelengths": 1.9, "electronic_permittivity": 3.62, "refractive_index_at_589_nm": 1.95, "abbe_number": 28, "onset_of_direct_absorption_at_1_per_μm_eV": 4.44, "onset_above_band_gap_eV": 0.36, "onset_of_direct_absorption_at_10_per_μm_eV": 5.07, "direct_absorption_at_589_nm_per_μm": 0, "efficiency_of_an_ideal_solar_cell_0.5_μm_thick_by_direct_absorption_percent": 0.0}, "structure": {"origin_choice": 2, "cell": {"a": 9.429}, "sites": [["Pb", "8e", 0.3841, 0.3841, 0.3841], ["Ho", "4b", 0, 0, 0], ["Al", "12f", 0.5, 0.25, 0.75], ["O", "8e", 0.1375, 0.1375, 0.1375], ["O", "24k", 0.0908, 0.0908, 0.7654]], "relaxed_in": "r²SCAN", "starting_structure": "a measured one from the Crystallography Open Database"}, "ground_state": {"method": "r²SCAN", "program": "our DFT code", "energy_above_hull_meV_per_atom": 43, "magnetic_order_without_4f_moments": "none"}, "notes_on_the_results": {"notes": ["Every transition is moved up by 0.77 eV, which makes the least direct gap 4.39 eV, as in HSE06. The band gap in HSE06 is 4.07 eV, and without phonons nothing is absorbed between the two.", "The transition across r²SCAN's least direct gap, at a point near k = (0.49, 0.4, 0.38), is weak: its Kane energy 2|p|²/m is 0.14 eV, as a mean over polarisations. That is summed over the 3 transitions within about 0.03 eV of the lowest. The first transition at that point whose mean Kane energy is 1 eV or more lies 0.69 eV higher.", "Up to 11 eV, the mean ε₂, smoothed by 0.1 eV, has peaks of 6.2 at 6.9 eV and 3.8 at 9.4 eV.", "Spin–orbit coupling, which is left out, narrows the least direct gap by an estimated 0.44 eV, and may move the onsets by as much.", "The remaining notes are on the crystal's structure and ground state.", "The ground state's band edges weren't searched for again with spin–orbit coupling, so its gap with that may be too wide."]}, "run_times": {"this_property": ["Our DFT code, HSE06 single point with band energies (56 atoms, 2×2×2 k-mesh, bands at 1 k-point): 3.0 min on 32 vCPUs (AMD EPYC).", "Our DFT code, r²SCAN single point with independent-particle optics (56 atoms, 3×3×3 k-mesh, 387 bands, k·p interpolation between the k-points): 2.0 min on 4 vCPUs (AMD EPYC).", "Our DFT code, r²SCAN single point with independent-particle optics (56 atoms, 3×3×3 k-mesh, 1 k-point for the optics, 119 empty bands): 18 s on 16 vCPUs (AMD EPYC).", "Together these used 1.8 vCPU-hours."]}}